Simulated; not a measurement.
{"formula": "TiRhIrPt", "space_group": "Pmmm", "property": "electric field gradients and quadrupole couplings", "method": {"name": "r²SCAN", "program": "dft", "known_error": "These runs use's own PAW data, which differ from the ground state's."}, "notes": ["The gradients are for atoms at rest. Vzz is the tensor's principal value of largest size. A coupling is the size of eQVzz/h, for the isotope's tabulated quadrupole moment Q (Stone, IAEA, INDC(NDS)-0833, 2021).", "Spin–orbit coupling is left out, which can move the gradients at and beside Ir and Pt. In our tests it moved some heavy elements' by next to nothing, and Bi's in Bi₂Se₃ by over half.", "We haven't compared a gradient at Pt with measurement, so the known error doesn't cover it."], "caution": "Some of these results are doubtful; see the notes after them.", "structure": {"cell": {"a": 3.81, "b": 3.862, "c": 3.901}, "sites": [["Ti", "1a", 0, 0, 0], ["Rh", "1d", 0.5, 0, 0.5], ["Ir", "1f", 0.5, 0.5, 0], ["Pt", "1g", 0, 0.5, 0.5]], "relaxed_in": "r²SCAN", "starting_structure": "a calculated one from the Alexandria database"}, "values": {"sites": {"Ti": {"Vzz_1e21_V_per_m2": 0.77, "asymmetry": 0.08, "isotope": "49Ti", "quadrupole_coupling_size_MHz": 4.57, "highest_NQR_line_MHz": 0.98}, "Rh": {"Vzz_1e21_V_per_m2": -2.06, "asymmetry": 0.99}, "Ir": {"Vzz_1e21_V_per_m2": -7.48, "asymmetry": 0.01, "Vzz_axis": "along c", "isotope": "191Ir", "quadrupole_coupling_size_MHz": 147, "highest_NQR_line_MHz": 73.7}, "Pt": {"Vzz_1e21_V_per_m2": 4.94, "asymmetry": 0.87}}}, "ground_state": {"method": "r²SCAN", "program": "dft", "energy_above_hull_meV_per_atom": 7, "magnetic_order": "none"}, "notes_on_the_results": {"notes": ["By Löwdin's projections in the DFT code, Ir's d orbitals hold 7.96 electrons, and dxy + dx²−y² − (dxz + dyz)/2 − dz² is +0.06, with z along the axis of Vzz. These counts move charge from anions to cations, so they compare only between sites with like neighbours, and to about 0.03 electron. A positive imbalance makes Vzz more positive, but uneven p orbitals, which aren't counted, often outweigh it.", "The gradient at Pt is what is left of large parts that cancel.", "The gradient at Ir is less sure than the known error says.", "At Ti, Rh and Pt, a coarser mesh of k-points may change the gradient by up to a quarter, or by 0.04 × 10²¹ V/m² where it is small.", "Where the asymmetry is near 1, Vzz's sign and axis say little."]}, "run_times": {"this_property": ["r²SCAN single point with electric field gradients (4 atoms, 17,640 k-points): 4.5 min on 4 vCPUs (Intel Xeon).", "r²SCAN single point with electric field gradients on a coarser k-mesh as a check (4 atoms, 6,750 k-points): 1.7 min on 4 vCPUs (Intel Xeon).", "r²SCAN single point (4 atoms, 3,456 k-points): 44 s on 4 vCPUs (AMD EPYC).", "Together these used 28 vCPU-minutes."]}}